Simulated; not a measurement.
{"formula": "RbAu(N3)4", "space_group": "C2/c", "property": "band gap", "method": {"name": "HSE06, without phonons or spin–orbit coupling, but for the values that name the coupling", "program": "dft", "known_error": "In our tests on 150 semiconductors to which it gave 1 to 4 eV, HSE06 missed the measured gap by 0.3 eV on average, and was up to about 1 eV too narrow in ionic ones."}, "notes": ["HSE06's band edges were sought on its k-mesh, at points where the ground state's bands lie at or near their edges, and where its own levels pointed to a narrower gap. So a place that symmetry doesn't fix is usually taken from those bands, and is only rough.", "The change that spin–orbit coupling makes to the gap is from HSE06 made self-consistent with it.", "Coordinates of k are in the reciprocal axes of the conventional cell.", "The remaining notes are on the crystal's structure and ground state.", "r²SCAN makes azides too stable beside N₂. So an azide can seem stable though the real one would release energy by giving off N₂."], "structure": {"cell": {"a": 10.634, "b": 10.64, "c": 7.992, "beta": 90.81}, "sites": [["Rb", "4e", 0, 0.0803, 0.25], ["Au", "4e", 0, 0.4909, 0.25], ["N", "8f", 0.0954, 0.1813, 0.9171], ["N", "8f", 0.1095, 0.2809, 0.8664], ["N", "8f", 0.1203, 0.3471, 0.3164], ["N", "8f", 0.137, 0.3834, 0.8132], ["N", "8f", 0.1895, 0.1013, 0.5472], ["N", "8f", 0.217, 0.3771, 0.3865]], "relaxed_in": "r²SCAN", "starting_structure": "a calculated one from the Materials Project"}, "values": {"band_gap_eV": 2.65, "gap_type": "indirect", "valence_top_at": "zone-boundary point k = (0, 1, 0)", "conduction_bottom_at": "Γ", "least_direct_gap_eV": 2.74, "least_direct_gap_at": "near k = (0.32, 0.37, −0.21)", "band_gap_with_spin_orbit_eV": 2.66, "least_direct_gap_with_spin_orbit_eV": 2.77}, "ground_state": {"method": "r²SCAN", "program": "dft", "energy_above_hull_meV_per_atom": 565, "band_gap_eV": 1.76, "band_gap_with_spin_orbit_eV": 1.75, "magnetic_order": "none"}, "run_times": {"this_property": ["HSE06 single point with band energies, 2 runs (28 atoms): 10 s (12 k-points, bands at 1 k-point) and 32 s (3×3×3 k-mesh, bands at 6 k-points) on 16 vCPUs (AMD EPYC).", "HSE06+SOC single point with band energies (28 atoms, 12 k-points, bands at 1 k-point): 74 s on 32 vCPUs (AMD EPYC).", "Together these used 51 vCPU-minutes."]}}